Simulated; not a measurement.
{"formula": "K2Mg(CO3)2", "space_group": "R-3m", "property": "electric field gradients and quadrupole couplings", "method": {"name": "r²SCAN", "program": "dft", "known_error": "In our tests on 74 crystals, 83 quadrupole couplings of various elements lay typically 10% from the measured ones, and within 25% four times in five, though small ones can be far off."}, "notes": ["The gradients are for atoms at rest. Vzz is the tensor's principal value of largest size. A coupling is the size of eQVzz/h, for the isotope's tabulated quadrupole moment Q (Stone, IAEA, INDC(NDS)-0833, 2021).", "The remaining notes are on the crystal's structure and ground state.", "The gap in r²SCAN is typically 20 to 30% too narrow, by our tests."], "caution": "Some of these results are doubtful; see the notes after them.", "structure": {"cell": {"a": 5.154, "c": 17.184}, "sites": [["K", "6c", 0, 0, 0.2103], ["Mg", "3a", 0, 0, 0], ["C", "6c", 0, 0, 0.404], ["O", "18h", 0.1443, 0.8557, 0.5947]], "relaxed_in": "r²SCAN", "starting_structure": "a calculated one from the Materials Project"}, "values": {"sites": {"K": {"Vzz_1e21_V_per_m2": 2.11, "asymmetry": 0.0, "isotope": "39K", "quadrupole_coupling_size_MHz": 3.07, "highest_NQR_line_MHz": 1.53}, "Mg": {"Vzz_1e21_V_per_m2": 0.55, "asymmetry": 0.0, "Vzz_axis": "along c", "isotope": "25Mg", "quadrupole_coupling_size_MHz": 2.66, "highest_NQR_line_MHz": 0.797}, "C": {"Vzz_1e21_V_per_m2": 3.06, "asymmetry": 0.0}, "O": {"Vzz_1e21_V_per_m2": -13.2, "asymmetry": 0.96, "isotope": "17O", "quadrupole_coupling_size_MHz": 8.17, "highest_NQR_line_MHz": 2.18}}}, "ground_state": {"method": "r²SCAN", "program": "dft", "energy_above_hull_meV_per_atom": 0, "magnetic_order": "none"}, "notes_on_the_results": {"notes": ["Where the asymmetry is near 1, Vzz's sign and axis say little."]}, "run_times": {"this_property": ["r²SCAN single point with electric field gradients (11 atoms, 320 k-points): 7 s on 4 vCPUs (AMD EPYC)."]}}